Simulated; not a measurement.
{"formula": "PdAu", "space_group": "P4/mmm", "property": "Mössbauer parameters", "of": {"nucleus": "197Au"}, "method": {"name": "r²SCAN", "program": "dft", "known_error": "Those of linear gold(I) were 11 to 38% too small, and those of square-planar gold(III) up to 1.9 mm/s off, most of all where the measured one is near zero."}, "notes": ["Spin–orbit coupling is left out, which can move the gradients at and beside Au. In our tests it moved some heavy elements' by next to nothing, and Bi's in Bi₂Se₃ by over half."], "caution": "The crystal's structure or ground state is in some doubt; see the notes after the results.", "structure": {"cell": {"a": 2.842, "c": 4.002}, "sites": [["Pd", "1a", 0, 0, 0], ["Au", "1d", 0.5, 0.5, 0.5]], "relaxed_in": "r²SCAN", "starting_structure": "a calculated one from the Alexandria database"}, "values": {"sites": {"Au": {"isomer_shift_mm_per_s": null, "quadrupole_splitting_mm_per_s": -0.1, "Vzz_1e21_V_per_m2": -0.92, "asymmetry": 0, "Vzz_axis": "along c"}}}, "ground_state": {"method": "r²SCAN", "program": "dft", "energy_above_hull_meV_per_atom": 16, "magnetic_order": "none"}, "notes_on_the_results": {"notes": ["The parameters are for atoms at rest. Velocities are for the γ ray of 77.3 keV. The splitting has the sign of eQVzz, for the ground level's tabulated quadrupole moment Q of +547 mb (Stone, IAEA, INDC(NDS)-0833, 2021).", "At Au the isomer shift comes out as +0.22 mm/s.", "By Löwdin's projections in the DFT code, Au's d orbitals hold 9.73 electrons, and dxy + dx²−y² − (dxz + dyz)/2 − dz² is −0.01, with z along the axis of Vzz. These counts move charge from anions to cations, so they compare only between sites with like neighbours, and to about 0.03 electron. A positive imbalance makes Vzz more positive, but uneven p orbitals, which aren't counted, often outweigh it.", "The isomer shift is against a source in Pt, from the density at the nucleus by a straight line that is fitted to the measured shifts of 12 sites. It misses those by nearly a fifth of their range, so the shift isn't given as a value.", "The remaining notes are on the crystal's structure and ground state.", "The crystal lies 16 meV per atom above another structure of this formula, one from our own calculations in space group I4_1/amd."]}, "run_times": {"this_property": ["r²SCAN single point with electric field gradients (2 atoms, 29,792 k-points): 41 s on 4 vCPUs (Intel Xeon).", "r²SCAN single point with electric field gradients on a coarser k-mesh as a check (2 atoms, 12,000 k-points): 20 s on 4 vCPUs (Intel Xeon).", "r²SCAN single point (2 atoms, 6,358 k-points): 20 s on 4 vCPUs (Intel Xeon).", "Together these used 5.4 vCPU-minutes."]}}